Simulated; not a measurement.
{"series": "Reduction of Cr(III) with only water's ligands, at a net charge of q, to Cr(II), with no proton", "what_changes": "the net charge q, by protons", "about": "These values are gathered from the members' own records, and the series may have further members that aren't given here. A pair of members is compared in the methods that have both. The methods disagree on it if two put it in opposite orders, each by more than any stated margin, and it's otherwise too close to tell if one is within that margin. Signs are counted likewise. A percentage is null where the mean size is within the margin. Agreement between methods doesn't show that they're right.", "quantities": [{"quantity": "standard potential against the hydrogen electrode, in V, with 12 outer waters", "methods_and_checks": ["Single points in def2-TZVPD and SMD water, with any CCSD(T) in a local approximation (DLPNO) and near its basis limit, on B3LYP-D4's structures and vibrations of the lowest forms that a learned potential proposed, at 25 °C. Any CCSD(T) has ωB97M-V's outer waters. All methods share their arrangements, which scatter by about 6 kJ/mol a solute, so small differences between members may be chance. Against 76 potentials that were measured, or follow from measured constants, ωB97M-V's values with 12 outer waters were 0.20 V off on average (34% of their mean size), with a mean error of +0.12. The other methods' average misses were: PBE0-D3(BJ) 0.19, r²SCAN-D4 0.31, CCSD(T) 0.08 (on 12). Between like-charged cases that differ only in the ion or the ligand, the 104 changes were off by 35% of their measured mean size, and 96% of the 83 of 0.2 V or more had the right sign. Within one oxidation state, the 46 changes were off by 14% of their measured mean size, and 100% of the 35 of 0.2 V or more had the right sign. The check of ωB97M-V, whose marks were 0.3 V, 50% and 85%, was passed."], "members": [{"member": "q = +3", "note": "[Cr(H₂O)₆]³⁺ + e⁻ ⇌ [Cr(H₂O)₆]²⁺.", "ωB97M-V": -0.38, "PBE0-D3(BJ)": -0.35, "r²SCAN-D4": -0.9}, {"member": "q = +2", "note": "[Cr(OH)(H₂O)₅]²⁺ + e⁻ ⇌ [Cr(OH)(H₂O)₄]⁺ + H₂O.", "ωB97M-V": -0.63, "PBE0-D3(BJ)": -0.48, "r²SCAN-D4": -1.03}, {"member": "q = +1", "note": "[Cr(OH)₂(H₂O)₄]⁺ + e⁻ ⇌ [Cr(OH)₂(H₂O)₂] + 2 H₂O.", "ωB97M-V": -0.82, "PBE0-D3(BJ)": -0.7, "r²SCAN-D4": -1.19}], "agreement": {"margin": 0.05, "all methods": {"on_each_member's_sign": {"agree": 3, "disagree": 0}, "on_each_pair's_order": {"agree": 3, "disagree": 0}}, "PBE0-D3(BJ) against ωB97M-V": {"on_each_member's_sign": {"agree": 3, "disagree": 0}, "on_each_pair's_order": {"agree": 3, "disagree": 0}, "mean_difference": 0.1, "mean_absolute_difference_as_percent_of_the_mean_size": 16.4, "mean_absolute_difference_in_changes_between_members_as_percent_of_their_mean_size": 27.3}, "r²SCAN-D4 against ωB97M-V": {"on_each_member's_sign": {"agree": 3, "disagree": 0}, "on_each_pair's_order": {"agree": 3, "disagree": 0}, "mean_difference": -0.43, "mean_absolute_difference_as_percent_of_the_mean_size": 70.5, "mean_absolute_difference_in_changes_between_members_as_percent_of_their_mean_size": 34.1}}}, {"quantity": "standard potential against the hydrogen electrode, in V, with no outer waters", "methods_and_checks": ["Single points in def2-TZVPD and SMD water, with any CCSD(T) in a local approximation (DLPNO) and near its basis limit, on B3LYP-D4's structures and vibrations of the lowest forms that a learned potential proposed, at 25 °C. Each species' form was chosen by ωB97M-V, allowing for outer waters, and so needn't be its lowest without them, or in another method. Against 76 potentials that were measured, or follow from measured constants, ωB97M-V's values with no outer waters were 0.47 V off on average (83% of their mean size), with a mean error of +0.43. The other methods' average misses were: PBE0-D3(BJ) 0.36, r²SCAN-D4 0.27, LC-ωPBE-D3(BJ) 0.44, CCSD(T) 0.29 (on 12). Between like-charged cases that differ only in the ion or the ligand, the 104 changes were off by 29% of their measured mean size, and 99% of the 83 of 0.2 V or more had the right sign. Within one oxidation state, the 46 changes were off by 18% of their measured mean size, and 100% of the 35 of 0.2 V or more had the right sign. The check of ωB97M-V, whose marks were 0.3 V, 50% and 85%, was missed."], "members": [{"member": "q = +3", "note": "[Cr(H₂O)₆]³⁺ + e⁻ ⇌ [Cr(H₂O)₆]²⁺.", "ωB97M-V": 0.56, "PBE0-D3(BJ)": 0.38, "r²SCAN-D4": -0.11, "LC-ωPBE-D3(BJ)": 0.46}, {"member": "q = +2", "note": "[Cr(OH)(H₂O)₅]²⁺ + e⁻ ⇌ [Cr(OH)(H₂O)₄]⁺ + H₂O.", "ωB97M-V": -0.09, "PBE0-D3(BJ)": -0.22, "r²SCAN-D4": -0.68, "LC-ωPBE-D3(BJ)": -0.13}, {"member": "q = +1", "note": "[Cr(OH)₂(H₂O)₄]⁺ + e⁻ ⇌ [Cr(OH)₂(H₂O)₃] + H₂O.", "ωB97M-V": -0.66, "PBE0-D3(BJ)": -0.81, "r²SCAN-D4": -1.27, "LC-ωPBE-D3(BJ)": -0.71}], "agreement": {"margin": 0.05, "all methods": {"on_each_member's_sign": {"agree": 2, "disagree": 1}, "on_each_pair's_order": {"agree": 3, "disagree": 0}}, "PBE0-D3(BJ) against ωB97M-V": {"on_each_member's_sign": {"agree": 3, "disagree": 0}, "on_each_pair's_order": {"agree": 3, "disagree": 0}, "mean_difference": -0.153, "mean_absolute_difference_as_percent_of_the_mean_size": 35.1, "mean_absolute_difference_in_changes_between_members_as_percent_of_their_mean_size": 4.1}, "r²SCAN-D4 against ωB97M-V": {"on_each_member's_sign": {"agree": 2, "disagree": 1}, "on_each_pair's_order": {"agree": 3, "disagree": 0}, "mean_difference": -0.623, "mean_absolute_difference_as_percent_of_the_mean_size": 142.7, "mean_absolute_difference_in_changes_between_members_as_percent_of_their_mean_size": 6.6}, "LC-ωPBE-D3(BJ) against ωB97M-V": {"on_each_member's_sign": {"agree": 3, "disagree": 0}, "on_each_pair's_order": {"agree": 3, "disagree": 0}, "mean_difference": -0.0633, "mean_absolute_difference_as_percent_of_the_mean_size": 14.5, "mean_absolute_difference_in_changes_between_members_as_percent_of_their_mean_size": 4.9}}}]}